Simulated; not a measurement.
{"formula": "Tl2PbGeS4", "space_group": "P2_1/c", "property": "surface energy and band edges", "of": {"face": "(1 0 0)", "termination": "Tl, with S at 0.24 Å beneath it as cut"}, "method": {"name": "r²SCAN+rVV10 on a slab, with HSE06 for the band edges that are marked so", "program": "dft", "known_error": "In our tests on ten faces, ionisation energies were on average 0.4 eV off in HSE06 and 0.8 in r²SCAN, and up to 1.1 and 1.7 too low (MgO), and seven faces' affinities 0.3 and 0.4 eV off on average, and up to 0.9 and 1.2; the surface energy is untested."}, "notes": ["The cut breaks 14.9 Tl–S (3.13 to 3.50 Å) bonds per nm², besides 7.4 Tl–Tl (3.48 to 3.79 Å) contacts, for the two new faces together.", "The slab is bare and stoichiometric. A learned potential (PET-OMat) chose its cut and starting positions, from which r²SCAN+rVV10 relaxed it, with its middle held. A reconstruction may have been missed.", "The remaining notes are on the crystal's structure and ground state.", "The gap in r²SCAN+rVV10 is typically 20 to 30% too narrow, by our tests.", "With spin–orbit coupling a gap in r²SCAN+rVV10 is usually too narrow, so it needn't be nearer the real one than the gap without."], "caution": "The crystal's structure or ground state is in some doubt; see the notes after the results.", "structure": {"cell": {"a": 10.473, "b": 9.057, "c": 8.906, "beta": 94.06}, "sites": [["Tl", "4e", 0.0544, 0.1909, 0.0635], ["Tl", "4e", 0.2263, 0.6097, 0.9025], ["Pb", "4e", 0.4481, 0.1959, 0.1016], ["Ge", "4e", 0.26, 0.0267, 0.794], ["S", "4e", 0.0778, 0.534, 0.1758], ["S", "4e", 0.2665, 0.2262, 0.3188], ["S", "4e", 0.2939, 0.5616, 0.5255], ["S", "4e", 0.4228, 0.5325, 0.1596]], "relaxed_in": "r²SCAN+rVV10", "starting_structure": "a measured one from the Crystallography Open Database", "slab": {"atoms": 64, "thickness_A": 20.9, "surface_cell": {"a": 8.91, "b": 9.06, "gamma": 90.0}}}, "values": {"surface_energy_J_per_m2": 0.28, "ionisation_energy_eV": 5.2, "electron_affinity_eV": 3.1, "ionisation_energy_hse06_eV": 5.38, "electron_affinity_hse06_eV": 2.9, "gap_at_face_eV": 2.1, "tensile_surface_stress_averaged_over_directions_N_per_m": 0.2, "outer_atoms_move_out_from_slab_middle_A": {"Tl": -0.08}}, "ground_state": {"method": "r²SCAN+rVV10", "program": "dft", "energy_above_hull_meV_per_atom": 0, "magnetic_order": "none"}, "notes_on_the_results": {"notes": ["The values leave out spin–orbit coupling, which takes the crystal's gap from 2.10 to 1.75 eV, and can move both band edges.", "The remaining notes are on the crystal's structure and ground state.", "The ground state's band edges weren't searched for again with spin–orbit coupling, so its gap with that may be too wide."]}, "run_times": {"this_property": ["The learned potential PET-OMat, first guess at the structure, which DFT may not use (32 atoms): 19 s on 4 vCPUs (AMD EPYC).", "The learned potential PET-OMat, screening and relaxations of candidate slabs, 3 runs (at most 128 atoms): from 2.2 min (1 face) to 12 min (15 faces) on 16 vCPUs (AMD EPYC), summing to 18 min.", "r²SCAN+rVV10 relaxation in a fixed cell, 8 runs (cell with vacuum): from 27 s (32 atoms, 4 k-points, 5 steps) to 6.3 min (192 atoms, 2 k-points, 6 steps) on 16 vCPUs, summing to 17 min.", "r²SCAN+rVV10 single point, 14 runs: from 8 s (32 atoms, 18 k-points) to 1.7 min (192 atoms, 3 k-points, cell with vacuum) on 16 vCPUs, summing to 9.3 min.", "r²SCAN+rVV10 single point (32 atoms, 4 k-points, cell with vacuum): 31 s on 4 vCPUs (Intel Xeon).", "r²SCAN+rVV10 single point with band energies, 5 runs: from 7 s (32 atoms, 12 k-points, bands at 1 k-point) to 8.0 min (192 atoms, 3 k-points, bands at 9 k-points, cell with vacuum) on 16 vCPUs (AMD EPYC), summing to 14 min.", "r²SCAN+rVV10 single point with band energies (32 atoms, 8 k-points, bands at 1 k-point): 21 s on 4 vCPUs (Intel Xeon).", "HSE06 single point with band energies (32 atoms, 12 k-points, bands at 5 k-points): 74 s on 32 vCPUs (Intel Xeon).", "HSE06 single point, 4 runs (cell with vacuum): from 42 s (32 atoms, 4 k-points) to 24 min (128 atoms, 2 k-points) on 16 vCPUs, summing to 39 min.", "Together these used 27 vCPU-hours.", "These runs were for 4 cuts of its faces together."]}}